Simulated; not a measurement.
{"formula": "CdS", "space_group": "P6_3mc", "property": "relaxed structure and ground state", "method": {"name": "HSEsol", "program": "dft", "in_general": "The crystal is relaxed with density functional theory in a plane-wave PAW code, using HSEsol, a hybrid of PBEsol with a quarter of exact exchange at short range, with spin. DFT starts from a learned potential's guess (PET-MAD or PET-OMat) where that lies near the starting structure, and from the starting structure too where the guess goes far. A few collinear magnetic orders are tried wherever a moment survives, and the relaxation keeps the starting symmetry unless such an order lowers it. All this is at 0 K, for perfectly ordered crystals, without zero-point energy, spin–orbit coupling, a Hubbard U or long-range dispersion forces. Here r²SCAN relaxes each crystal first and searches its magnetic orders. HSEsol then relaxes it again on a coarser k-mesh, and its energy is corrected to the usual mesh by the change that r²SCAN shows between the two. In HSE06, where we tested it, that leaves an error of about 2 meV per atom in an insulator, and up to 20 in a metal. Where both functionals give a crystal no moments and a gap of over 0.15 eV, and r²SCAN shows that the coarser mesh displaces its structure, that is corrected in the same way.", "caveats": ["HSEsol keeps HSE06's screening length, which HSE06's authors chose partly by its agreement with 13 solids' measured band gaps, and this crystal may have been among them."]}, "values": {"volume_Å3_per_atom": 24.62, "density_g_per_cm3": 4.87, "formation_energy_eV_per_atom": -0.76, "band_gap_eV": 2.12, "least_direct_gap_eV": 2.12, "magnetic_order": "none"}, "structure": {"cell": {"a": 4.122, "c": 6.693}, "sites": [["Cd", "2b", "1/3", "2/3", 0], ["S", "2b", "1/3", "2/3", 0.377]], "relaxed_in": "HSEsol", "starting_structure": "a measured one from the Crystallography Open Database", "before_relaxation": {"space_group": "P6_3mc", "cell": {"a": 4.15, "c": 6.737}, "sites": [["Cd", "2b", "1/3", "2/3", 0], ["S", "2b", "1/3", "2/3", 0.375]]}}, "measured": ["Measured at an unlisted temperature: a = 4.150 Å and c = 6.737 Å (Ulrich and Zachariasen, Zeitschrift für Kristallographie, 1925; COD 1011054). Cells that old were often given in kX units, and so may be 0.2% too short. The relaxed volume is 2.0% smaller. In the measured cell, the relaxed fractional coordinates put every atom within 0.01 Å of its measured place."], "notes_on_the_results": {"notes": ["Relaxed CdS: space group P6_3mc, 4 atoms in the primitive cell, 24.62 Å³ per atom, 4.87 g/cm³", "Neighbours: Cd has 4 S at 2.52 Å [CdS₄ tetrahedron]. S has 4 Cd at 2.52 Å.", "Formation energy: −0.760 eV per atom, from hcp Cd (space group P6_3/mmc) and orthorhombic S₈ (space group Fddd).", "Magnetism: no moments.", "r²SCAN had relaxed the crystal to 25.40 Å³ per atom.", "Band gap (HSEsol): 2.12 eV, direct, at Γ. On this structure r²SCAN's gap is 1.71 eV, and direct."]}, "run_times": {"this_calculation": ["r²SCAN single point, 4 runs (4 atoms): from 2 s (75 k-points) to 11 s (144 k-points, spin-polarised) on 4 vCPUs (Intel Xeon), summing to 22 s.", "r²SCAN relaxation (4 atoms, 144 k-points, 4 steps): 8 s on 4 vCPUs (Intel Xeon).", "HSEsol relaxation (4 atoms, 75 k-points, 4 steps): 2.0 min on 16 vCPUs (Intel Xeon).", "r²SCAN single point with band energies, 2 runs (4 atoms, 144 k-points): 3 s (bands at 3 k-points) and 5 s (bands at 64 k-points) on 4 vCPUs (Intel Xeon).", "HSEsol single point (4 atoms, 144 k-points): 19 s on 16 vCPUs (Intel Xeon).", "Together these used 40 vCPU-minutes."]}}